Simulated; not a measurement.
{"material": "amorphous Zr₀.₆Be₀.₄O₁.₆ on 4H-SiC", "family": "amorphous insulators on GaN and silicon carbide", "design": {"channel": "4H-SiC", "host": "Zr", "guest": "Be", "share": 0.4, "nitrogen": 0}, "what": "one cell of amorphous Zr₀.₆Be₀.₄O₁.₆", "formula": "Be17Zr26O69", "method": "Quenched from the melt with the learned potential PET-MAD, which also gave the vibrations, and relaxed with its cell in r²SCAN (our DFT code). The gap with vibrations is from one snapshot, so its difference from the gap at rest is noisy. A gap is at Γ. It passes over one filled level for every 20 anions, and up to as many empty ones that are spread over fewer than ten atoms. The optical permittivity is from r²SCAN in VASP.", "check_against_measurements": {"summary": "Barriers for holes were compared with 18 photoemission values from three groups, mostly of simple oxides on GaN. A change of insulator within one group's values was 0.63 eV off, against 1.03 eV for predicting no change, but among the metal oxides alone it was hardly better than predicting no change. Barriers for electrons failed the same check (1.6 eV off, no better than no change), and oxynitrides, the interface's own dipole and the other properties are unchecked.", "properties": {"barrier for holes": {"bar": "missed, with an error in a change of 0.63 eV, where 0.5 was allowed and predicting no change gives 1.03", "least_change_taken_as_resolved": "0.65 eV"}}, "failed": {"barrier for electrons": "an error in a change of 1.63 eV, against a bar of 0.50 and 1.60 for predicting no change"}}, "known_limit": "Against 12 measured cases on GaN and SiC, ten of this method's conduction edges were within about 0.8 eV, as often high as low. MgO's was about 3 eV too low, and that of an oxide of Al and Ti 1.5 eV too high. So a change in the barrier for electrons between insulators was no better than predicting none.", "caveats": ["By our own rule, a cell is partly crystallised if its cations' strongest Bragg peak is over half a perfect crystal's. Glassy ones have 0.15 to 0.4 of it, and some lie between.", "The hybrid's gaps of these glasses can miss those of real films by about 2 eV either way. Silica's is 9.9 eV against a measured 8.9 (Afanas'ev and Stesmans, 2000), and MgO's barriers on GaN are 2.3 eV for holes and 0.1 for electrons, against a measured 1.2 and 2.8 (Supardan and colleagues, 2019)."], "quench_ps": 13.8, "partly_crystallised": false, "density_g_cm3": 4.49, "optical_permittivity_zz": 3.996, "gap_ev": {"r2scan": 4.479, "hse06": 5.478, "dielectric_dependent_pbe0": 6.251, "dielectric_dependent_pbe0_with_vibrations": 5.895}, "cations": {"Be": {"anions_around": 3.471, "median_bond_angstrom": 1.578}, "Zr": {"anions_around": 6.462, "median_bond_angstrom": 2.127}}, "largest_force_left_ev_angstrom": 0.046, "structure_from_learned_potential": {"lattice_angstrom": [[11.037, 0.0, 0.0], [0.0, 11.037, 0.0], [0.0, 0.0, 11.037]], "sites_fractional": [["O", 0.6206, 0.986, 0.9897], ["O", 0.9083, 0.8582, 0.0992], ["O", 0.6934, 0.1975, 0.0757], ["Zr", 0.6527, 0.3559, 0.4444], ["O", 0.5014, 0.5968, 0.4889], ["Zr", 0.8318, 0.7112, 0.7289], ["Zr", 0.7015, 0.5368, 0.2052], ["O", 0.514, 0.8747, 0.6794], ["Zr", 0.3813, 0.0131, 0.6422], ["Zr", 0.3959, 0.477, 0.3916], ["O", 0.8955, 0.5738, 0.6122], ["O", 0.7493, 0.5663, 0.8329], ["O", 0.3866, 0.4231, 0.7474], ["O", 0.8723, 0.6382, 0.2387], ["O", 0.9561, 0.8175, 0.6341], ["Zr", 0.1451, 0.3033, 0.2456], ["Be", 0.2545, 0.417, 0.786], ["Zr", 0.6586, 0.3431, 0.9811], ["O", 0.0414, 0.3324, 0.083], ["Zr", 0.6489, 0.983, 0.7975], ["O", 0.1971, 0.4745, 0.1492], ["Be", 0.2694, 0.7938, 0.1936], ["Be", 0.7459, 0.1036, 0.3373], ["Zr", 0.0616, 0.7764, 0.016], ["O", 0.5158, 0.0753, 0.1852], ["O", 0.4709, 0.3394, 0.4996], ["O", 0.0668, 0.2284, 0.807], ["O", 0.1644, 0.6502, 0.6563], ["Be", 0.3416, 0.7214, 0.9501], ["O", 0.353, 0.0099, 0.4628], ["O", 0.8494, 0.8356, 0.3876], ["O", 0.6224, 0.0789, 0.4167], ["Be", 0.7104, 0.0891, 0.5381], ["O", 0.5747, 0.4288, 0.2928], ["O", 0.1141, 0.2429, 0.4443], ["O", 0.3457, 0.3313, 0.2485], ["Zr", 0.9632, 0.0826, 0.8346], ["O", 0.6742, 0.6769, 0.3337], ["Be", 0.4875, 0.7691, 0.7607], ["O", 0.7922, 0.4708, 0.395], ["O", 0.1432, 0.7304, 0.1874], ["Be", 0.9743, 0.5659, 0.9038], ["O", 0.3978, 0.5843, 0.932], ["O", 0.7065, 0.802, 0.8303], ["O", 0.5848, 0.5089, 0.0498], ["Zr", 0.4686, 0.9098, 0.0642], ["Zr", 0.4994, 0.9659, 0.3476], ["Be", 0.9775, 0.9824, 0.0901], ["Be", 0.244, 0.9513, 0.3827], ["O", 0.453, 0.3205, 0.02], ["O", 0.8149, 0.3056, 0.8904], ["O", 0.1856, 0.4214, 0.9066], ["Zr", 0.8355, 0.6489, 0.4433], ["O", 0.9721, 0.6986, 0.8536], ["Be", 0.6625, 0.0663, 0.1117], ["Zr", 0.3943, 0.1938, 0.1291], ["O", 0.5147, 0.1071, 0.7423], ["O", 0.9865, 0.1889, 0.2576], ["O", 0.7101, 0.9618, 0.6106], ["O", 0.5512, 0.8339, 0.4549], ["O", 0.9675, 0.4605, 0.8159], ["O", 0.3421, 0.0381, 0.0231], ["O", 0.1134, 0.9461, 0.4232], ["O", 0.0217, 0.6388, 0.4213], ["Zr", 0.1198, 0.8041, 0.7431], ["Be", 0.2146, 0.036, 0.0869], ["O", 0.8475, 0.0953, 0.4565], ["O", 0.7533, 0.018, 0.2179], ["O", 0.9325, 0.3292, 0.5944], ["O", 0.7919, 0.08, 0.7988], ["O", 0.0261, 0.5774, 0.0357], ["Zr", 0.0472, 0.5851, 0.2431], ["O", 0.2172, 0.1532, 0.1641], ["Be", 0.5915, 0.5912, 0.6082], ["O", 0.2527, 0.9167, 0.704], ["Zr", 0.9238, 0.2802, 0.4155], ["O", 0.7926, 0.4129, 0.1085], ["O", 0.2233, 0.4935, 0.4367], ["Zr", 0.621, 0.6571, 0.9301], ["O", 0.518, 0.6327, 0.7378], ["O", 0.6765, 0.228, 0.5888], ["O", 0.9346, 0.096, 0.0214], ["Zr", 0.7651, 0.8283, 0.2172], ["Zr", 0.3815, 0.487, 0.0962], ["O", 0.7007, 0.7014, 0.0839], ["O", 0.3516, 0.7664, 0.0844], ["Be", 0.5662, 0.7001, 0.4196], ["O", 0.3177, 0.9011, 0.2713], ["Zr", 0.8048, 0.3987, 0.7317], ["O", 0.0248, 0.0621, 0.6449], ["O", 0.1592, 0.394, 0.682], ["O", 0.4047, 0.5817, 0.2405], ["O", 0.6604, 0.463, 0.6068], ["O", 0.3115, 0.185, 0.6531], ["Zr", 0.9576, 0.9506, 0.4997], ["Be", 0.6277, 0.8488, 0.5761], ["Zr", 0.504, 0.2868, 0.6773], ["Be", 0.4309, 0.5407, 0.8003], ["O", 0.7634, 0.2498, 0.3201], ["Be", 0.0747, 0.3705, 0.8226], ["O", 0.0128, 0.4169, 0.3182], ["Zr", 0.8836, 0.245, 0.1183], ["O", 0.4716, 0.7971, 0.8994], ["O", 0.6115, 0.3548, 0.8052], ["O", 0.2084, 0.7483, 0.8999], ["Zr", 0.089, 0.5273, 0.5624], ["Be", 0.1139, 0.4477, 0.0296], ["O", 0.1139, 0.9472, 0.0865], ["O", 0.0313, 0.9173, 0.8665], ["Zr", 0.1314, 0.2147, 0.6241], ["O", 0.5699, 0.8565, 0.2104], ["O", 0.6976, 0.7099, 0.5857]]}, "structure_after_r2scan": {"lattice_angstrom": [[11.001, -0.11, 0.26], [-0.11, 11.186, -0.105], [0.26, -0.105, 10.914]], "sites_fractional": [["O", 0.6152, 0.9834, 0.9958], ["O", 0.9063, 0.8644, 0.0959], ["O", 0.6956, 0.1954, 0.0749], ["Zr", 0.6566, 0.3586, 0.4384], ["O", 0.4987, 0.5999, 0.4911], ["Zr", 0.8313, 0.7116, 0.7313], ["Zr", 0.7012, 0.54, 0.2049], ["O", 0.5152, 0.8744, 0.6889], ["Zr", 0.3895, 0.0103, 0.646], ["Zr", 0.3977, 0.4725, 0.397], ["O", 0.8831, 0.5751, 0.6094], ["O", 0.7468, 0.5682, 0.8325], ["O", 0.389, 0.4233, 0.7459], ["O", 0.8731, 0.6405, 0.2321], ["O", 0.9571, 0.8192, 0.6356], ["Zr", 0.1471, 0.3075, 0.2444], ["Be", 0.2539, 0.4167, 0.7773], ["Zr", 0.6652, 0.3408, 0.9812], ["O", 0.0362, 0.3407, 0.0883], ["Zr", 0.6468, 0.9826, 0.8047], ["O", 0.1989, 0.4758, 0.1454], ["Be", 0.2562, 0.7966, 0.1983], ["Be", 0.7449, 0.1033, 0.3404], ["Zr", 0.0595, 0.7761, 0.0192], ["O", 0.5129, 0.0769, 0.193], ["O", 0.4742, 0.3363, 0.5001], ["O", 0.0675, 0.2302, 0.8019], ["O", 0.1486, 0.6437, 0.651], ["Be", 0.3381, 0.7157, 0.9546], ["O", 0.3519, 0.0094, 0.4664], ["O", 0.8503, 0.8369, 0.3851], ["O", 0.6201, 0.0855, 0.4275], ["Be", 0.7116, 0.0923, 0.5436], ["O", 0.5747, 0.4213, 0.29], ["O", 0.1223, 0.2356, 0.4419], ["O", 0.345, 0.332, 0.2462], ["Zr", 0.9665, 0.0814, 0.8346], ["O", 0.6708, 0.6847, 0.3311], ["Be", 0.492, 0.7673, 0.7682], ["O", 0.7784, 0.4864, 0.3833], ["O", 0.1301, 0.732, 0.1924], ["Be", 0.9825, 0.5679, 0.8964], ["O", 0.3976, 0.5803, 0.9384], ["O", 0.7023, 0.8015, 0.8316], ["O", 0.5872, 0.507, 0.0497], ["Zr", 0.4593, 0.9038, 0.0749], ["Zr", 0.5032, 0.9694, 0.3517], ["Be", 0.9809, 0.986, 0.0861], ["Be", 0.2465, 0.9526, 0.3853], ["O", 0.46, 0.3158, 0.0184], ["O", 0.8153, 0.3089, 0.8755], ["O", 0.1789, 0.4221, 0.8974], ["Zr", 0.8316, 0.6539, 0.4401], ["O", 0.9705, 0.7008, 0.8554], ["Be", 0.6577, 0.0666, 0.1144], ["Zr", 0.3981, 0.1911, 0.127], ["O", 0.5223, 0.1086, 0.7437], ["O", 0.9944, 0.1846, 0.2559], ["O", 0.7133, 0.9647, 0.6111], ["O", 0.5502, 0.8394, 0.4605], ["O", 0.9704, 0.4672, 0.8021], ["O", 0.3478, 0.0347, 0.0226], ["O", 0.1138, 0.9417, 0.4241], ["O", 0.018, 0.6314, 0.4183], ["Zr", 0.1227, 0.7979, 0.7414], ["Be", 0.2147, 0.0407, 0.0791], ["O", 0.8466, 0.0895, 0.4536], ["O", 0.7453, 0.0182, 0.2211], ["O", 0.9389, 0.3484, 0.5863], ["O", 0.7948, 0.0722, 0.8075], ["O", 0.0308, 0.5765, 0.0293], ["Zr", 0.0419, 0.5772, 0.2386], ["O", 0.2156, 0.1634, 0.1468], ["Be", 0.5875, 0.592, 0.6076], ["O", 0.2524, 0.9188, 0.7025], ["Zr", 0.9334, 0.2579, 0.4237], ["O", 0.7921, 0.4109, 0.1095], ["O", 0.2216, 0.4845, 0.4353], ["Zr", 0.6176, 0.6557, 0.9348], ["O", 0.5174, 0.633, 0.7402], ["O", 0.6908, 0.2374, 0.589], ["O", 0.9401, 0.1004, 0.0245], ["Zr", 0.7625, 0.8293, 0.217], ["Zr", 0.3883, 0.4806, 0.101], ["O", 0.7022, 0.7013, 0.0842], ["O", 0.3412, 0.7604, 0.0902], ["Be", 0.5614, 0.7058, 0.4217], ["O", 0.3182, 0.9044, 0.2679], ["Zr", 0.8005, 0.4059, 0.7227], ["O", 0.0217, 0.0696, 0.6383], ["O", 0.1651, 0.3892, 0.6715], ["O", 0.4119, 0.5765, 0.2454], ["O", 0.6528, 0.4642, 0.6046], ["O", 0.3216, 0.181, 0.6595], ["Zr", 0.9552, 0.9467, 0.5024], ["Be", 0.6304, 0.8511, 0.579], ["Zr", 0.509, 0.2884, 0.6797], ["Be", 0.4322, 0.5385, 0.8036], ["O", 0.7738, 0.2484, 0.3194], ["Be", 0.0712, 0.3722, 0.8134], ["O", 0.0098, 0.4104, 0.3296], ["Zr", 0.882, 0.2455, 0.1289], ["O", 0.4708, 0.7923, 0.9084], ["O", 0.6104, 0.3602, 0.8078], ["O", 0.2102, 0.7469, 0.8975], ["Zr", 0.0737, 0.5146, 0.5582], ["Be", 0.1142, 0.449, 0.0255], ["O", 0.1162, 0.9479, 0.0855], ["O", 0.0342, 0.9194, 0.8635], ["Zr", 0.1468, 0.2107, 0.6227], ["O", 0.5656, 0.8554, 0.2132], ["O", 0.697, 0.7152, 0.5859]]}, "run_times": ["r²SCAN and HSE06 on the channel's crystal in our DFT code (8 atoms): 8 s on 16 vCPUs (Intel Xeon).", "melt, quench and vibrations of the glass with PET-MAD, 6 runs (112 atoms): 928 to 2,908 s each on 4 vCPUs (AMD EPYC, Intel Xeon).", "r²SCAN relaxation of the glass in our DFT code, 6 runs (112 atoms): 123 to 518 s each on 16 vCPUs (AMD EPYC, Intel Xeon).", "levels of the glass in our DFT code, once with HSE06 and twice with dielectric-dependent PBE0, 6 runs (112 atoms): 286 to 449 s each on 16 vCPUs (AMD EPYC, Intel Xeon).", "melt and quench of the insulator on the channel with PET-MAD, 10 runs (284 atoms): 678 to 1,928 s each on 16 vCPUs (Intel Xeon).", "r²SCAN relaxation of the stack in our DFT code, 10 runs (380 atoms): 166 to 550 s each on 16 vCPUs (AMD EPYC, Intel Xeon)."]}